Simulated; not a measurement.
{"formula": "Pd2HfAl", "space_group": "Fm-3m", "property": "sound speeds, the Debye temperature, and rough estimates of the thermal conductivity", "method": {"name": "Christoffel's equation for sound, starting from the crystal as relaxed in r²SCAN", "program": "VASP 6.6.1", "run_in": "r²SCAN", "by_quantity": ["Debye temperature, longitudinal speed of sound, transverse speed of sound: r²SCAN, from the elastic constants"], "in_general": "The elastic constants, from strained cells in the ground state's own method, give the speeds and the Debye temperature. Cahill's model gives the conductivity of a glass, and Slack's formula a rough one for the crystal, with no scattering calculated and the anharmonicity guessed from Poisson's ratio. In our test on 51 measured crystals, with r²SCAN's elastic constants, Slack's was typically off by a factor of 2.6, either way. The ground state's own program gives the stresses. Our own scripts fit the elastic constants to them, and apply the published formulas."}, "caution": "Some of these results are doubtful; see the notes after them.", "structure": {"cell": {"a": 6.379}, "sites": [["Pd", "8c", 0.25, 0.25, 0.25], ["Hf", "4a", 0, 0, 0], ["Al", "4b", 0.5, 0.5, 0.5]], "relaxed_in": "r²SCAN", "starting_structure": "a calculated one from the Materials Project"}, "values": {"longitudinal_sound_speed_of_a_polycrystal_in_km/s": 4.34, "shear_sound_speed_of_a_polycrystal_in_km/s": 1.48, "Debye_mean_of_the_sound_speeds_in_km/s": 1.68, "highest_sound_speed_in_any_direction_in_km/s": 4.4, "lowest_sound_speed_in_any_direction_in_km/s": 1.32, "acoustic_impedance_of_a_polycrystal_in_MRayl": 46.5, "Debye_temperature_from_the_elastic_constants_in_K": 197, "least_lattice_thermal_conductivity_at_300_K_by_Cahill's_model_in_W/(m_K)": 0.59, "lattice_thermal_conductivity_at_300_K_by_Slack's_formula_in_W/(m_K)": null}, "notes_on_the_results": {"notes": ["Sound, from the elastic constants by VASP's r²SCAN: in a polycrystal 4.34 km/s lengthwise and 1.48 in shear, from a bulk modulus of 171 GPa, a shear modulus of 23.3 GPa and a density of 10.70 g/cm³. Its acoustic impedance is 46.5 MRayl.", "The three waves' speeds in km/s are 4.28, 1.59 and 1.59 along a. Over all directions they range from 1.32 to 4.40.", "Debye temperature: 197 K, from a mean speed of 1.68 km/s, which is over the single crystal's directions and weights the slowest waves most.", "Cahill's model gives 0.59 W/(m K) at 300 K for the conductivity that its lattice would have as a glass, which is roughly the least that it could have.", "In r²SCAN it is a metal, whose electrons carry and scatter heat, so Slack's estimate is left out.", "A strain moves atoms by up to 0.07 Å, so a constant may depend on the strain's size."]}, "run_times": {"this_calculation": ["The learned potential PET-OMat, finite-difference Hessian to precondition DFT's relaxation, 3 runs (4 atoms): 1 to 8 s each on 4 vCPUs (Intel Xeon), summing to 16 s.", "VASP, r²SCAN relaxation in a fixed cell for the elastic constants, 3 runs (4 atoms, 16×16×16 k-mesh): from 97 s (1 step) to 42 min (6 steps) on 16 vCPUs, summing to 65 min.", "VASP, r²SCAN single point for the elastic constants (4 atoms, 16×16×16 k-mesh): 3.3 min on 4 vCPUs (Intel Xeon).", "Together these used 18 vCPU-hours."]}}